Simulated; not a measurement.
{"material": "amorphous Al₇₅B₁₅Si₁₀ oxide", "family": "silicate glasses and oxynitrides", "design": {"base": "Al", "second": "B", "second_percent": 15, "third": "Si", "third_percent": 10, "fourth": null, "fourth_percent": 0, "nitrogen": 0}, "nominal_atomic_percent": {"Al": 29.41, "B": 5.88, "O": 60.78, "Si": 3.92}, "method": "The learned potential PET-MAD-S 1.6 cooled 6 melts of about 102 atoms (starting temperature 3100 to 3700 K) at 85 to 100 K/ps, with its pressure corrected to DFT's, to 45% of their starting temperature, and then to 300 K in a few ps. r²SCAN+rVV10 then relaxed each glass's atoms and volume at 0 K. Springs kept the hot anions from pairing. So fast a quench leaves more disorder than a real glass has, and the composition may really crystallise or unmix. VASP then calculated the cells in r²SCAN+rVV10 at one k-point, without spin. A cell counts as relaxed if no force is over 0.15 eV/Å. A learned potential proposes how the ions follow a strain or a field, and directions in which it slides are pinned. That can leave one cell's modulus a fifth too high. The moduli are Voigt's averages, an upper bound. Neighbours are counted within 1.32 times the cation's usual distance to its three nearest anions, and their means are over the cations. The mean bond length averages each kind of bond's median. The formation energy is from the elements' crystals and molecules, whose runs had their own cutoff and k-meshes, with no correction. The electrons' responses are plain r²SCAN's. The spectrum is of independent electrons on a finer mesh, with the empty bands raised by HSE06's shift. Tauc's line is fitted where α is 30,000 to 200,000 per cm, and no gap is given where it ends well below the cells' lowest transitions. The index is at 633 nm, from ε∞ in a finite field, with that spectrum's dispersion.", "check_against_measurements": {"summary": "Against measurements on dense films and bulk glasses of oxides and oxynitrides, this method's mean error, and its root-mean-square error in a change, were: density 1% low and 5% (45 cases); Young's modulus 18% low and 21% (29 cases); index 1% high and 3% (34 cases); dielectric constant κ 3% low and 37% (76 cases); Tauc gap 13% low and 23% (31 cases, and 1 with no value). Over amorphous materials of all sorts, they were 1% high and 2% for 50 bond lengths, and 1% high and 13% for 53 coordination numbers. No formation energy or thermal conductivity was compared.", "properties": {"density": {"bar": "met", "least_change_taken_as_resolved": "12%"}, "Young's modulus": {"bar": "missed, with an error in a change of 21% (23% among films), against a bar of 11% and 64% for predicting no change", "least_change_taken_as_resolved": "26%"}, "refractive index": {"bar": "missed, with an error in a change of 4.1% among films, against a bar of 3.5% and 19% for predicting no change", "least_change_taken_as_resolved": "7%"}, "dielectric constant κ": {"bar": "missed, with an error in a change of 37% (45% among films), against a bar of 15% and 90% for predicting no change", "least_change_taken_as_resolved": "45%"}, "Tauc gap": {"bar": "missed, with an error in a change of 23%, against a bar of 9% and 39% for predicting no change", "least_change_taken_as_resolved": "26%"}, "mean bond length": {"bar": "missed, with an error in a change of 2.7% among films, against a bar of 2% and 22% for predicting no change", "least_change_taken_as_resolved": "4%"}, "mean coordination number": {"bar": "missed, with an error in a change of 13% (15% among films), against a bar of 10% and 69% for predicting no change", "least_change_taken_as_resolved": "17%"}}}, "density_g_per_cm3": {"mean": 2.868, "standard_error": 0.031, "cells": 6}, "youngs_modulus_gpa": {"mean": 124.266, "standard_error": 6.911, "cells": 6}, "refractive_index": {"mean": 1.63, "standard_error": 0.005, "cells": 4}, "static_dielectric_constant": {"mean": 7.359, "standard_error": 0.123, "cells": 4}, "tauc_gap_ev": {"mean": 5.883, "standard_error": 0.061, "cells": 4}, "mean_coordination": {"mean": 4.258, "standard_error": 0.031, "cells": 6}, "mean_bond_length_angstrom": {"mean": 1.745, "standard_error": 0.003, "cells": 6}, "formation_energy_ev_per_atom": {"mean": -3.072, "standard_error": 0.006, "cells": 6}, "reuss_lower_bound_on_youngs_modulus_gpa": 113.056, "neighbours": {"Al": {"O": {"number": 4.522, "median_distance_angstrom": 1.807}}, "B": {"O": {"number": 3.083, "median_distance_angstrom": 1.382}}, "O": {"Al": {"number": 2.188, "median_distance_angstrom": 1.807}, "B": {"number": 0.298, "median_distance_angstrom": 1.382}, "Si": {"number": 0.261, "median_distance_angstrom": 1.634}}, "Si": {"O": {"number": 4.042, "median_distance_angstrom": 1.634}}}, "spectrum": {"note": "Near and below the gap it includes the defect states that so fast a quench leaves.", "photon_energy_ev": [4.9, 5.4, 5.9, 6.4, 6.9, 7.4, 7.9, 8.4, 8.9], "epsilon_2": [0.0, 0.005, 0.017, 0.052, 0.16, 0.307, 0.489, 0.67, 0.935]}, "notes_on_the_results": {"remarks": ["HSE06's highest filled and lowest empty levels at Γ, which may be a defect's, lie 5.38, 5.38, 5.76, 5.83 eV apart in the cells. It puts the six levels on each side of the gap 1.16 eV further apart, on average, than r²SCAN does.", "Tauc's line is fitted to the cells' mean r²SCAN spectrum of independent electrons, raised by that much, where α is 30,000 to 200,000 cm⁻¹. α first reaches 10,000 cm⁻¹ at 6.45 eV and 100,000 cm⁻¹ at 7.85 eV.", "The cells' own indices are 1.619, 1.635, 1.624, 1.643, and those cells' mean density is 2.905 g/cm³."]}, "run_times": ["melt and quench on the learned potential PET-MAD-S 1.6 (with VASP's single points, to correct its pressure), 6 runs (102 atoms): 6,378 to 6,728 s each on 4 vCPUs (AMD EPYC).", "r²SCAN+rVV10 relaxation in VASP, 6 runs (102 atoms): 224 to 425 s each on 16 vCPUs (AMD EPYC).", "r²SCAN response to a field in VASP, 4 runs (102 atoms): 719 to 1,046 s each on 16 vCPUs (AMD EPYC, Intel Xeon).", "r²SCAN+rVV10 force constants in VASP, 4 runs (102 atoms): 455 to 771 s each on 16 vCPUs (AMD EPYC).", "r²SCAN+rVV10 elastic constants in VASP, 6 runs (102 atoms): 579 to 1,061 s each on 16 vCPUs (AMD EPYC, Intel Xeon).", "HSE06 levels in VASP, 4 runs (102 atoms): 89 to 170 s each on 16 vCPUs (AMD EPYC, Intel Xeon).", "r²SCAN optical spectrum in VASP, 4 runs (102 atoms): 528 to 660 s each on 16 vCPUs (AMD EPYC)."]}